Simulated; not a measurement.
{"formula": "Li2PbMgO4", "space_group": "I-4m2", "property": "spin–orbit splittings at the band edges", "method": {"name": "r²SCAN with spin–orbit coupling", "program": "dft", "known_error": "In our tests on 11 semiconductors with no atom heavier than tellurium, r²SCAN's split-off energies were typically 5% under the measured ones (in Carrier and Wei, arXiv:cond-mat/0403409), while its gaps are usually too narrow, and its spin splittings have had only one test against measurement (Sakano et al., arXiv:1205.3005)."}, "notes": ["The bands, and so the gap, were made self-consistent with spin–orbit coupling, with no atom moved.", "Coordinates of k are in the reciprocal axes of the conventional cell.", "The remaining notes are on the crystal's structure and ground state.", "The gap in r²SCAN is typically 20 to 30% too narrow, by our tests."], "values": {"r²SCAN_gap_without_the_coupling_eV": 1.82, "r²SCAN_gap_with_the_coupling_eV": 1.82, "valence_top_at": "near k = (0.54, 0.46, 0)", "conduction_bottom_at": "Γ", "valence_spin_splitting_meV": 22, "valence_spin_splitting_coefficient_α_eV_Å": 0.18, "conduction_spin_splitting_meV": 0, "conduction_spin_splitting_coefficient_α_eV_Å": "under 0.05"}, "structure": {"cell": {"a": 4.341, "c": 8.838}, "sites": [["Li", "2a", 0, 0, 0], ["Li", "2c", 0, 0.5, 0.25], ["Pb", "2b", 0, 0, 0.5], ["Mg", "2d", 0, 0.5, 0.75], ["O", "4e", 0, 0, 0.2606], ["O", "4f", 0, 0.5, 0.5153]], "relaxed_in": "r²SCAN", "starting_structure": "a calculated one, made by putting other elements into a structure from the Materials Project or the Crystallography Open Database and relaxing it with the learned potential PET-OMat"}, "ground_state": {"method": "r²SCAN", "program": "dft", "energy_above_hull_meV_per_atom": 11, "magnetic_order": "none"}, "notes_on_the_results": {"notes": ["Without the coupling, neither edge is a threefold level that lies clear of the other bands, so no split-off energy is given.", "Spins at the valence edge: the band's two branches lie 22 meV apart. The edge lies 0.085 Å⁻¹ from the zone-boundary point k = (0.5, 0.5, 0), where time reversal makes them meet, and 10 meV higher than the band there. Near that point they part by 2αk, with a linear coefficient α of 0.18 eV Å along [1 −1 0] and next to nothing across it. The spins keep mostly to one axis, along [1 −1 0]. Their component along it makes up 96% of their squared length, with each direction of k weighted by its splitting squared. The points that are equivalent to it, or nearly, have other axes, and over them all the share is 48%. Rashba's pattern makes up 0% of the spins' squared length, with the same weights.", "Spins at the conduction edge: the band's two branches lie within 1 meV of each other. Near Γ they have no splitting that is linear in k, or one with a coefficient under 0.05 eV Å. The fit gives about 0.018, which is too small to be resolved here."]}, "run_times": {"this_property": ["r²SCAN+SOC single point with band energies (8 atoms, 128 k-points, with a search for the band edges over many further k-points): 8 s on 16 vCPUs (AMD EPYC)."]}}